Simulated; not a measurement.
{"formula": "Hg3Se2Br2", "space_group": "C2/m", "property": "band gap under pressure", "method": {"name": "r²SCAN+rVV10, from cells of slightly less and more volume with the shape and atoms relaxed, at 0 K", "program": "dft", "known_error": "In our tests of r²SCAN on nine mostly stiff crystals without moments, the gap's dE/d ln V was on average 1.0 eV from the measured one and its dE/dP 7 meV per GPa, though a soft crystal's error per GPa can be many times that."}, "notes": ["The slopes leave out spin–orbit coupling, which can change them.", "The remaining notes are on the crystal's structure and ground state.", "The gap in r²SCAN+rVV10 is typically 20 to 30% too narrow, by our tests."], "values": {"gap_slope_with_pressure_meV_per_GPa": -41.0, "gap_slope_with_log_volume_eV": 1.04, "least_direct_gap_slope_with_log_volume_eV": 1.36, "hydrostatic_bulk_modulus_GPa": 25.3}, "structure": {"cell": {"a": 17.515, "b": 9.339, "c": 9.889, "beta": 90.53}, "sites": [["Hg", "4e", 0.25, 0.25, 0], ["Hg", "4g", 0, 0.2382, 0], ["Hg", "4i", 0.2262, 0, 0.2842], ["Hg", "4i", 0.4723, 0, 0.7263], ["Hg", "8j", 0.1231, 0.224, 0.7044], ["Se", "8j", 0.0202, 0.232, 0.2535], ["Se", "8j", 0.2334, 0.268, 0.2538], ["Br", "4i", 0.1173, 0, 0.5057], ["Br", "4i", 0.1272, 0, 0.9764], ["Br", "4i", 0.3762, 0, 0.4718], ["Br", "4i", 0.3768, 0, 0.0259]], "relaxed_in": "r²SCAN+rVV10", "starting_structure": "a measured one from the Crystallography Open Database"}, "ground_state": {"method": "r²SCAN+rVV10", "program": "dft", "energy_above_hull_meV_per_atom": 0, "band_gap_eV": 1.75, "band_gap_with_spin_orbit_eV": 1.7, "magnetic_order": "none"}, "notes_on_the_results": {"notes": ["With 2% less and more volume (steps of 0.02 in ln V), and the shape and atoms relaxed, the pressure changes by +0.54 and −0.47 GPa, which is a bulk modulus of 25.3 GPa. Each 1% of volume changes a by 0.42%, b by 0.48% and c by 0.10%, and the angles too.", "The r²SCAN+rVV10 gap changes by −20 meV when squeezed and by +22 meV when stretched, so dE/d ln V is 1.04 eV and dE/dP is −41.0 meV per GPa.", "The least direct gap changes by −27 meV when squeezed and by +27 meV when stretched, so its dE/d ln V is 1.36 eV and its dE/dP is −53.6 meV per GPa."]}, "run_times": {"this_property": ["r²SCAN+rVV10 relaxation in a fixed cell, 9 runs (28 atoms, 50 k-points): from 54 s (2 steps) to 2.8 min (6 steps) on 16 vCPUs (Intel Xeon), summing to 14 min.", "r²SCAN+rVV10 single point with band energies, 3 runs (28 atoms, 18 k-points): from 58 s (bands at 27 k-points) to 70 s (bands at 45 k-points) on 16 vCPUs (Intel Xeon), summing to 3.2 min.", "Together these used 4.6 vCPU-hours."]}}